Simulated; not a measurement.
{"formula": "Cu2ZnGeTe4", "space_group": "I-4", "property": "point defect", "of": {"defect": "Al on Zn's site"}, "method": {"name": "r²SCAN+rVV10 supercell at one k-point, searched from several starting structures in PBEsol, corrected for its size, and set against HSE06's band edges", "program": "VASP 6.6.1, with our DFT code for the band edges and the permittivity, and pydefect 0.10.1 for the correction", "known_error": "Twenty donors' levels were 0.15 eV from measured ones on average, but the seven deeper than 0.1 eV were 0.4 off and the worst 1.4; formation energies were 0.5 eV off for Schottky and Frenkel pairs, nearly all in halides, and a like calculation of neutral oxygen vacancies was 0.8 eV off; those tests had no host whose gap r²SCAN closes."}, "notes": ["Charges from +1 to −1 were calculated, in a supercell of 48 atoms whose images lie 11.2 Å apart. There, at one mean-value k-point, away from Γ, VASP relaxed eight defect structures with PBEsol, and then, with r²SCAN+rVV10, the best at each charge that the defect held. A relaxation stops, often at its first step in the second functional, once it is predicted to gain under 4 meV more in the first or 8 meV in the second, and that gain is counted. One that runs out of steps may have up to 50 meV left. The size correction (after Kumagai and Oba) uses a static permittivity of 14.5 to 14.8 by axis, from our DFT code's perturbation theory with r²SCAN. That functional gives this crystal a direct gap of only 0.22 eV, so the permittivity is a rough one, from a coarse k-mesh that avoids the points of high symmetry.", "The remaining notes are on the crystal's structure and ground state.", "r²SCAN+rVV10 puts Cu's and Ag's filled d levels too high, so such a compound's gap is typically 0.6 to 1.1 eV too narrow, and can close."], "caution": "Some of these results are doubtful; see the notes after them.", "structure": {"cell": {"a": 5.991, "c": 11.923}, "sites": [["Cu", "2a", 0, 0, 0], ["Cu", "2c", 0, 0.5, 0.25], ["Zn", "2b", 0, 0, 0.5], ["Ge", "2d", 0, 0.5, 0.75], ["Te", "8g", 0.239, 0.2491, 0.1236]], "relaxed_in": "r²SCAN+rVV10", "starting_structure": "a calculated one from the Materials Project"}, "values": {"host_band_gap_eV": 0.55, "stable_charges": [1, 0], "further_charges_may_be_stable": true, "transition_levels": [{"charges": "+1/0", "above_valence_band_eV": null, "below_conduction_band_eV": null}], "formation_energy_with_fermi_level_at_valence_band_top_eV": {"+1": 0.05, "0": null}, "formation_energy_with_fermi_level_in_mid_gap_eV": 0.32, "growth_for_these_energies": {"favours_the_defect": "most", "chemical_potentials_from_elements_at_0_K_eV": {"Al": -1.19, "Zn": -0.93}, "in_equilibrium_with": ["the phases into which the crystal would decompose, in its place", "elemental Ge", "solid Cu₃GeTe₄ (structure by analogy)", "solid ZnAl₂Te₄ from the Materials Project"]}}, "ground_state": {"method": "r²SCAN+rVV10", "program": "our DFT code", "energy_above_hull_meV_per_atom": 11, "magnetic_order": "none"}, "notes_on_the_results": {"notes": ["Aligned by the mean electrostatic potential, HSE06's valence-band top lies 0.38 eV below r²SCAN+rVV10's, and its conduction-band bottom 0.12 eV above r²SCAN+rVV10's, whose gap is 0.05 eV with the supercell's settings. Since its bands meet or nearly do, r²SCAN+rVV10's edges needn't be the same states as HSE06's, so whatever rests on them is rough. Spin–orbit coupling is left out, and may narrow that gap by up to a few tenths of an eV. Unless it is said below, a deep level stays put while those edges move, so its depth changes by that edge's shift.", "The level (+1/0) isn't settled: at a charge of 0, not every starting structure settled in the search for a distortion that traps its electron. It isn't known whether the defect can turn negative.", "At a charge of +1, it has 4 Te at 2.65 Å, where Zn had 4 Te at 2.62 Å.", "These energies put the crystal 11 meV per atom above its competing phases of other formulas, which is within the functional's error, so it is taken as level with them, which narrows the chemical potentials' range or fixes them.", "These further numbers aren't settled. With a calculated band mass of 0.22 free-electron masses, a hydrogen-like model would bind the electron at a charge of 0 by roughly 0.014 eV.", "These numbers aren't settled, and are only for information. With the Fermi level at the valence-band top, the formation energy came out at 0.58 eV or less at a charge of 0. A bound isn't a run's energy, but that of the next charge with a weakly bound carrier added.", "With so narrow a gap in r²SCAN the bands are far from parabolic, so the band mass is rough, and so is a shallow level's depth. Only the nearest neighbours are listed, so longer bonds may be left out."]}, "run_times": {"this_property": ["Our DFT code, r²SCAN single point, 2 runs (8 atoms): 10 s (4×4×4 k-mesh) and 24 s (432 k-points) on 4 vCPUs (AMD EPYC).", "Our DFT code, r²SCAN single point with band energies (8 atoms, 200 k-points, bands at 162 k-points): 18 s on 16 vCPUs (AMD EPYC).", "Our DFT code, r²SCAN single point with band energies, 3 runs (8 atoms): from 11 s (5×5×5 k-mesh, bands at 4 k-points) to 15 s (200 k-points, bands at 3 k-points) on 4 vCPUs (AMD EPYC), summing to 41 s.", "Our DFT code, HSE06 single point with band energies, 2 runs (8 atoms, 75 k-points, bands at 3 k-points): 68 to 72 s each on 16 vCPUs (AMD EPYC).", "Our DFT code, HSE06 single point (8 atoms, 75 k-points): 43 s on 16 vCPUs (AMD EPYC).", "Our DFT code, r²SCAN DFPT permittivity and Born charges with their ground state (8 atoms, 4×4×4 k-mesh): 3.2 min on 16 vCPUs (AMD EPYC).", "Our DFT code, r²SCAN DFPT Γ-point phonons with their ground state (8 atoms, 4×4×4 k-mesh): 11 min on 16 vCPUs (AMD EPYC).", "pydefect, finite-size charge corrections, 7 runs: 2 to 3 s each on 4 vCPUs (AMD EPYC), summing to 15 s.", "Its runs, timed or not, include those on the perfect crystal, and any on an element, but not those behind its hull of competing phases."]}}